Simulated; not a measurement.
{"formula": "TlFe2Br8", "space_group": "C2/m", "property": "relaxed structure and formation energy", "method": {"name": "r²SCAN+U+rVV10 (U = 2.5 eV on Fe)", "program": "our DFT code", "known_error": "On oxides and halides with a U in our tests, it missed measured formation enthalpies by 0.03 eV per atom and volumes by 2% on average. Its competing phases and elements may have used any of our builds. Put on one zero, their energies agreed within 0.13 meV per atom in nine of ten, but about one magnetic run in fifty ended in another state."}, "notes": ["A learned potential took the relaxation's first steps, and DFT finished it. No distortion of lower symmetry was looked for, except any that an order of spins or orbitals brings, so the crystal may be unstable against one.", "The values with spin–orbit coupling rest on a further run, with no atom moved and the spins started along c. All the others leave it out. In our tests on six compounds, our DFT code and VASP differed by 0.01 eV per atom on average in the coupling's effect on the formation energy.", "The hull is built from a list of measured and predicted phases of these elements, in the same method. Most of those were relaxed by a learned potential and then loosely by DFT, which in a few left the potential's cell as it was.", "The energies of the metals with a U, and of O₂, F₂ and Cl₂, each have a shift that is fitted to measured formation enthalpies.", "A label such as Br1 counts that element's sites, in the structure's order.", "The formation energy is relative to hcp Tl, Fe's fitted energy and solid Br₂.", "Our list of phases has no other structure of this formula, so none was compared.", "Its gap is called direct or indirect in the zone of the magnetic cell, which is twice as large as the crystal's primitive cell and folds its bands.", "In our tests on five chlorides and bromides, the gap in r²SCAN with a U was up to 1.5 eV too narrow.", "r²SCAN+U+rVV10 can choose the wrong magnetic order, or give one to a crystal that really has none."], "caution": "Some of these results are doubtful; see the notes after them.", "structure": {"cell": {"a": 13.702, "b": 7.89, "c": 6.671, "beta": 97.6}, "sites": [["Tl", "2a", 0, 0, 0], ["Fe", "4i", 0.1882, 0, 0.6359], ["Br", "4i", 0.1826, 0, 0.2795], ["Br", "4i", 0.3527, 0, 0.7654], ["Br", "8j", 0.0993, 0.2334, 0.7465]], "relaxed_in": "r²SCAN+U+rVV10 (U = 2.5 eV on Fe)", "before_relaxation": {"source": "a calculated one from the Alexandria database", "space_group": "C2/m", "cell": {"a": 13.353, "b": 9.672, "c": 6.882, "beta": 98.77}, "sites": [["Tl", "2a", 0, 0, 0], ["Fe", "4i", 0.198, 0, 0.6508], ["Br", "4i", 0.1863, 0, 0.3042], ["Br", "4i", 0.3678, 0, 0.7744], ["Br", "8j", 0.1114, 0.1911, 0.767]]}}, "values": {"formation_energy_eV_per_atom": -0.606, "energy_above_hull_meV_per_atom": 71, "band_gap_eV": 0.48, "gap_is_direct": false, "least_direct_gap_eV": 0.5, "density_g_per_cm3": 4.44, "volume_Å3_per_atom": 32.49, "magnetic_order": "antiferromagnetic", "kind_of_order_is_decided_in_this_method": true, "net_moment_μB_per_formula_unit": 0.0, "formation_energy_with_spin_orbit_eV_per_atom": -0.594, "band_gap_with_spin_orbit_eV": 0.48, "dimensions_of_bonding": 1, "is_polar": false, "nearest_neighbours_Å": {"Fe–Br": 2.3, "Tl–Br": 2.92}, "neighbours": {"Tl": "6 Br (2 at 2.92 and 4 at 2.95 Å) [TlBr₆ octahedron, angles 77 to 103°]", "Fe": "4 Br (1 at 2.30, 1 at 2.37 and 2 at 2.38 Å) [FeBr₄ tetrahedron, angles 101 to 114°]", "Br1": "1 Fe at 2.37 Å and 1 Tl at 2.92 Å (Fe–Br–Tl 124°)", "Br2": "1 Fe at 2.30 Å", "Br3": "1 Fe at 2.38 Å and 1 Tl at 2.95 Å (Fe–Br–Tl 89°)"}, "shortest_distances_of_other_pairs_Å": {"Tl–Fe": 3.77}, "lowest_mixture_of_other_formulas": [{"formula": "FeBr3", "space_group": "R-3", "share_of_atoms": 0.364, "formation_energy_eV_per_atom": -0.658, "structure_is_from": "the Materials Project"}, {"formula": "TlBr3", "space_group": "C2/m", "share_of_atoms": 0.364, "formation_energy_eV_per_atom": -0.577, "structure_is_by_analogy": true}, {"formula": "FeBr2", "space_group": "P-3m1", "share_of_atoms": 0.273, "formation_energy_eV_per_atom": -0.838, "structure_is_from": "the Materials Project"}], "energy_above_that_mixture_meV_per_atom": 71}, "notes_on_the_results": {"notes": ["The crystal's relaxation moved far from the starting structure.", "Through its 6 Br, Tl shares edges with 2 Fe, and corners with 2 Fe. Through its 4 Br, Fe shares an edge with 1 Tl, and a corner with 1 Tl.", "The strongest bonds, judged by their lengths, form chains, and the shortest contact between those is Br–Br at 3.68 Å.", "Occupations of the d shells' natural orbitals, out of 1 for each spin, with U = 2.5 eV on Fe: Fe, majority 1.00 × 3, 0.99 × 2 and minority 0.28, 0.26, 0.25, 0.16, 0.12.", "The electrons with a U may settle in several states, and this is the lowest that a search found in this cell.", "Spin–orbit coupling changes the gap by at most a third, and on average narrows the direct gaps by under a third of the least one, so the bands are taken not to be inverted by it."]}, "run_times": {"relaxation_and_ground_state": ["The learned potential PET-OMat, first guess at the structure, which DFT may not use (11 atoms): 12 s on 4 vCPUs (AMD EPYC).", "Our DFT code, r²SCAN+U+rVV10 single point, 4 runs (11 atoms): from 19 s (24 k-points, spin-polarised) to 23 s (30 k-points, spin-polarised) on 4 vCPUs (Intel Xeon), summing to 86 s.", "Our DFT code, r²SCAN+U+rVV10 single point, 24 runs (spin-polarised): from 7 s (11 atoms, 48 k-points, light settings) to 23 s (22 atoms, 24 k-points, light settings) on 16 vCPUs (Intel Xeon), summing to 5.7 min.", "Our DFT code, r²SCAN+U+rVV10 search for the lowest filling of the orbitals, 2 runs (spin-polarised, light settings): 34 s (11 atoms, 9 k-points) and 65 s (22 atoms, 4 k-points) on 4 vCPUs (Intel Xeon).", "Our DFT code, r²SCAN+U+rVV10 relaxation, 4 runs (spin-polarised): from 16 s (11 atoms, 120 k-points, 2 steps) to 64 s (22 atoms, 60 k-points, 5 steps) on 16 vCPUs (Intel Xeon), summing to 2.4 min.", "Our DFT code, r²SCAN+U+rVV10 single point with band energies, 3 runs (22 atoms, spin-polarised): from 27 s (24 k-points, bands at 12 k-points) to 82 s (60 k-points, bands at 73 k-points) on 16 vCPUs (Intel Xeon), summing to 2.6 min.", "Our DFT code, r²SCAN+U+rVV10+SOC single point with band energies, 2 runs (22 atoms, 24 k-points): 39 s (with a search for the band edges over many further k-points) and 74 s (bands at 12 k-points) on 16 vCPUs (Intel Xeon).", "Together these used 3.6 vCPU-hours."]}}